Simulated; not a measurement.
{"formula": "AgHgBr3", "space_group": "Cmc2_1", "property": "spin–orbit splittings at the band edges", "method": {"name": "r²SCAN with spin–orbit coupling", "program": "dft", "known_error": "In our tests on 11 semiconductors with no atom heavier than tellurium, r²SCAN's split-off energies were typically 5% under the measured ones (in Carrier and Wei, arXiv:cond-mat/0403409), while its gaps are usually too narrow, and its spin splittings have had only one test against measurement (Sakano et al., arXiv:1205.3005)."}, "notes": ["The bands, and so the gap, were made self-consistent with spin–orbit coupling, with no atom moved.", "Coordinates of k are in the reciprocal axes of the conventional cell.", "The remaining notes are on the crystal's structure and ground state.", "r²SCAN+rVV10 puts Cu's and Ag's filled d levels too high, so such a compound's gap is typically 1 to 2 eV too narrow, and can close."], "caution": "Some of these results are doubtful; see the notes after them.", "values": {"r²SCAN_gap_without_the_coupling_eV": 1.16, "r²SCAN_gap_with_the_coupling_eV": 1.15, "valence_top_at": "near k = (0.03, 0, 0.01)", "conduction_bottom_at": "Γ", "valence_spin_splitting_meV": 7, "valence_spin_splitting_coefficient_α_eV_Å": 0.09, "conduction_spin_splitting_meV": 0, "conduction_spin_splitting_coefficient_α_eV_Å": "under 0.05"}, "structure": {"cell": {"a": 4.252, "b": 19.818, "c": 6.909}, "sites": [["Ag", "4a", 0, 0.1624, 0], ["Hg", "4a", 0, 0.3701, -0.0358], ["Br", "4a", 0, 0.0647, 0.2932], ["Br", "4a", 0, 0.2665, 0.7268], ["Br", "4a", 0, 0.4056, 0.3169]], "relaxed_in": "r²SCAN+rVV10", "starting_structure": "a calculated one from the Alexandria database"}, "ground_state": {"method": "r²SCAN+rVV10", "program": "dft", "energy_above_hull_meV_per_atom": 31, "magnetic_order": "none"}, "notes_on_the_results": {"notes": ["r²SCAN's gap with the coupling, 1.15 eV, is well under HSE06's with spin–orbit coupling, 2.00, which can make the spin splittings many times too large.", "Without the coupling, neither edge is a threefold level that lies clear of the other bands, so no split-off energy is given.", "Spins at the valence edge: the band's two branches lie 7.1 meV apart. The edge lies 0.042 Å⁻¹ from Γ, where time reversal makes them meet, and 2.2 meV higher than the band there. Near Γ they part by 2αk, with a linear coefficient α of 0.09 eV Å along [1 0 0], under 0.05 along [0 1 0], and next to nothing at right angles to both. The spins turn the opposite way to k as k goes round the point, in Dresselhaus's pattern. Their component along any one axis makes up at most 84% of their squared length, with each direction of k weighted by its splitting squared. Rashba's pattern makes up 13% of the spins' squared length, with the same weights.", "Spins at the conduction edge: the band's two branches lie within 1 meV of each other. Near Γ they have no splitting that is linear in k, or one with a coefficient under 0.05 eV Å. The fit gives about 0.035, which is too small to be resolved here.", "The remaining notes are on the crystal's structure and ground state.", "The crystal's relaxation moved far from the starting structure."]}, "run_times": {"this_property": ["r²SCAN single point, 2 runs (10 atoms): 9 s (36 k-points) and 26 s (162 k-points) on 4 vCPUs.", "r²SCAN single point with band energies, 2 runs (10 atoms, 36 k-points): 16 s (bands at 4 k-points) and 34 s (bands at 62 k-points) on 4 vCPUs (Intel Xeon).", "r²SCAN+SOC single point with band energies (10 atoms, 36 k-points, with a search for the band edges over many further k-points): 50 s on 16 vCPUs (Intel Xeon).", "Together these used 19 vCPU-minutes."]}}